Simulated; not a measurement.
{"formula": "Hf2ZnSi2", "space_group": "C2/m", "property": "electric field gradients and quadrupole couplings", "method": {"name": "r²SCAN", "program": "dft", "known_error": "In our tests on 74 crystals, 83 quadrupole couplings of various elements lay typically 10% from the measured ones, and within 25% four times in five, though small ones can be far off."}, "notes": ["The gradients are for atoms at rest. Vzz is the tensor's principal value of largest size. A coupling is the size of eQVzz/h, for the isotope's tabulated quadrupole moment Q (Stone, IAEA, INDC(NDS)-0833, 2021). A site's number counts its element's sites in the structure's order.", "Spin–orbit coupling is left out, which can move the gradients at and beside Hf. In our tests it moved some heavy elements' by next to nothing, and Bi's in Bi₂Se₃ by over half."], "caution": "Some of these results are doubtful; see the notes after them.", "structure": {"cell": {"a": 10.033, "b": 3.831, "c": 9.461, "beta": 116.28}, "sites": [["Hf", "4i", 0.0129, 0, 0.1787], ["Hf", "4i", 0.1933, 0, 0.6062], ["Zn", "4i", 0.294, 0, 0.1648], ["Si", "4i", 0.3643, 0, 0.9376], ["Si", "4i", 0.4651, 0, 0.6047]], "relaxed_in": "r²SCAN", "starting_structure": "a calculated one from the Alexandria database"}, "values": {"sites": {"Hf1": {"Vzz_1e21_V_per_m2": -9.53, "asymmetry": 0.16, "isotope": "177Hf", "quadrupole_coupling_size_MHz": 777, "highest_NQR_line_MHz": 166}, "Hf2": {"Vzz_1e21_V_per_m2": -1.24, "asymmetry": 0.67, "isotope": "177Hf", "quadrupole_coupling_size_MHz": 101, "highest_NQR_line_MHz": 20.6}, "Zn": {"Vzz_1e21_V_per_m2": 3.07, "asymmetry": 0.42, "Vzz_axis": "at 63° to its shortest bond (to Si)", "isotope": "67Zn", "quadrupole_coupling_size_MHz": 9.05, "highest_NQR_line_MHz": 2.63}, "Si1": {"Vzz_1e21_V_per_m2": 3.4, "asymmetry": 0.1}, "Si2": {"Vzz_1e21_V_per_m2": -1.64, "asymmetry": 0.83}}}, "ground_state": {"method": "r²SCAN", "program": "dft", "energy_above_hull_meV_per_atom": 70, "magnetic_order": "none"}, "notes_on_the_results": {"notes": ["At Hf1, Hf2, Si1 and Si2, a coarser mesh of k-points may change the gradient by up to a quarter, or by 0.04 × 10²¹ V/m² where it is small.", "Where the asymmetry is near 1, Vzz's sign and axis say little."]}, "run_times": {"this_property": ["r²SCAN single point with electric field gradients, 2 runs (10 atoms): 40 s (1,200 k-points) and 56 s (2,688 k-points) on 16 vCPUs (Intel Xeon)."]}}